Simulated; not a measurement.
{"formula": "Ba2ZnMoO6", "space_group": "Fm-3m", "property": "point defect", "of": {"defect": "Ba vacancy"}, "method": {"name": "r²SCAN supercell at one k-point, searched from several starting structures in PBEsol, corrected for its size, and set against HSE06's band edges", "program": "VASP 6.6.1, with our DFT code for the band edges and the permittivity, and pydefect 0.10.1 for the correction", "known_error": "This sort of defect wasn't checked systematically, but donors' levels deeper than 0.1 eV were 0.4 eV from measured ones on average, and anion vacancies' 0.6 eV; formation energies were 0.5 eV off for Schottky and Frenkel pairs, nearly all in halides, and a like calculation of neutral oxygen vacancies was 0.8 eV off."}, "notes": ["At a charge of 0 or above, the vacancy's holes can bond the anions around it in many ways. So further starting structures brought those anions together, or moved one towards the empty site. The most promising new structures, if any, were also relaxed in r²SCAN, and count where it finds them clearly lower. A still lower one isn't ruled out.", "Only the nearest neighbours are listed, so longer bonds may be left out. In such a compound of Mo, HSE06's gap may be too wide as well as too narrow, and the levels' depths err with it. The edges' error also passes into the formation energies of charged states, and of those with a shallow or localised carrier.", "The remaining notes are on the crystal's structure and ground state.", "The gap in r²SCAN is typically 20 to 30% too narrow, by our tests."], "caution": "Some of these results are doubtful; see the notes after them.", "structure": {"cell": {"a": 8.111}, "sites": [["Ba", "8c", 0.25, 0.25, 0.25], ["Zn", "4a", 0, 0, 0], ["Mo", "4b", 0.5, 0.5, 0.5], ["O", "24e", 0.2626, 0, 0]], "relaxed_in": "r²SCAN", "starting_structure": "a calculated one from the Materials Cloud three-dimensional crystals database, as copied in the data set Massive Atomic Diversity"}, "values": {"host_band_gap_eV": 3.62, "stable_charges": [3, 2, -2], "further_charges_may_be_stable": true, "transition_levels": [{"charges": "+3/+2", "above_valence_band_eV": 0.89, "below_conduction_band_eV": 2.73}, {"charges": "+2/-2", "above_valence_band_eV": 1.13, "below_conduction_band_eV": 2.5}], "formation_energy_with_fermi_level_at_valence_band_top_eV": {"+4": 1.47, "+3": 1.15, "+2": 2.04, "+1": 3.41, "0": 4.67, "-2": 6.56}, "formation_energy_with_fermi_level_in_mid_gap_eV": 2.93, "growth_for_these_energies": {"favours_the_defect": "most", "chemical_potentials_from_elements_at_0_K_eV": {"Ba": -4.98}, "in_equilibrium_with": ["O₂ gas at 1000 K and 1 bar", "solid ZnO from the Materials Project", "solid BaMoO₄ from the Materials Project"]}, "opposite_growth": {"chemical_potentials_from_elements_at_0_K_eV": {"Ba": -2.42}, "in_equilibrium_with": ["solid Ba₂MoO₅ (structure by analogy)", "solid BaZn₁₃ from the Materials Project", "solid BaZnO₂ from the Materials Project"], "adds_to_formation_energy_eV": 2.56}, "unpaired_electrons": {"+3": 1, "+2": 0, "-2": 0}}, "ground_state": {"method": "r²SCAN", "program": "our DFT code", "energy_above_hull_meV_per_atom": 0, "magnetic_order": "none"}, "notes_on_the_results": {"notes": ["Charges from +4 to −2 were calculated, in a supercell of 60 atoms whose images lie 9.9 Å apart. There, at one mean-value k-point, away from Γ, VASP relaxed 32 defect structures with PBEsol, and then, with r²SCAN, the best at each charge that the defect held. A relaxation stops, often at its first step in the second functional, once it is predicted to gain under 4 meV more in the first or 8 meV in the second, and that gain is counted. One that runs out of steps may have up to 50 meV left. The size correction (after Kumagai and Oba) uses a static permittivity of 39.", "Aligned by the mean electrostatic potential, HSE06's valence-band top lies 0.79 eV below r²SCAN's, and its conduction-band bottom 0.24 eV above r²SCAN's, whose gap is 2.59 eV with the supercell's settings. Unless it is said below, a deep level stays put while those edges move, so its depth changes by that edge's shift.", "The level (+2/−2) takes more than one electron at once (negative U), and there the charge +1 lies 0.24 eV higher, 0 lies 0.37 eV higher and −1 lies 0.30 eV higher with its hole self-trapped (and its self-interaction taken out).", "At a charge of −2, its 12 nearest O (at first 2.87 Å away) move about 0.05 Å outwards. At a charge of +2, one O atom nearby moves 2.5 Å, into the empty site, and then has 2 O at 1.48 Å. At a charge of +3, with one unpaired electron and 88% of the atoms' spin on three O, one O atom nearby moves 2.5 Å, and then has 2 O at 1.36 Å.", "At a charge of +4 it or the atoms near it can rearrange, but the best such structure that was found misses being stable by 0.32 eV where it comes nearest: one O atom nearby moves 2.4 Å, and then has 2 O at 1.48 Å, and 5 atoms have between them formed 3 O–O bonds of 1.47 to 1.52 Å.", "At a charge of +2 the defect can capture an electron from the conduction-band bottom, which frees 2.25 eV. Its luminescence isn't settled, since with the atoms held the charge of +1 didn't stay on the defect, so these numbers are only for information. The atoms then move, by 6.5 amu^½ Å in mass-weighted distance, and give 2.44 eV to phonons, which is more than that, so it gives off no light. Of that relaxation, 0.28 eV is the correction for the cell's size, mostly for the ions' polarisation beyond it. The motion and its forces are only those within the cell. By the forces that set off that motion, the phonons' mean energy is 15 meV, and so the Huang–Rhys factor is 168. The two states' parabolas cross 0.00 eV up, which is the classical barrier to capture without light. Any error in HSE06's gap passes into these energies. This capture is at the level (+2/+1), 1.37 eV above the valence-band top and 2.25 eV below the conduction-band bottom. That isn't among the levels above, since the state at a charge of +1 misses being stable by 0.24 eV where it comes nearest. In that state, with one unpaired electron and 82% of the atoms' spin on two O, one O atom nearby moves 1.8 Å, and then has 1 O at 1.36 Å.", "With the Fermi level at the valence-band top, Zn on Ba's site and a distant vacancy of Zn together cost 2.0 eV less, so there this vacancy may turn into such a pair.", "With the Fermi level at the valence-band top, the formation energy is 5.73 eV at a charge of −1. By these runs that charge is never stable.", "O₂ is taken as no richer than at 1000 K and 1 bar, and all else is at 0 K. With the Fermi level less than 0.34 eV below the conduction-band bottom its energy is below zero, so it would form until it had pushed the Fermi level back."]}, "run_times": {"this_property": ["Our DFT code, r²SCAN single point (10 atoms, 4×4×4 k-mesh): 4 s on 4 vCPUs (Intel Xeon 6975P-C).", "Our DFT code, HSE06 single point with band energies (10 atoms, 4×4×4 k-mesh, bands at 2 k-points): 24 s on 16 vCPUs (AMD EPYC).", "Our DFT code, r²SCAN single point with band energies (10 atoms, 5×5×5 k-mesh, bands at 4 k-points): 4 s on 4 vCPUs (AMD EPYC).", "Our DFT code, r²SCAN DFPT Γ-point phonons, permittivity and Born charges with their ground state (10 atoms, 5×5×5 k-mesh, further k-points of its own for the field's response): 19 s on 16 vCPUs (AMD EPYC).", "pydefect, finite-size charge corrections, 38 runs: 1 to 3 s each on 4 vCPUs (AMD EPYC), summing to 84 s.", "Its runs, timed or not, include those on the perfect crystal, and any on an element, but not those behind its hull of competing phases."]}}